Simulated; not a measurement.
{"formula": "MoOs3", "space_group": "P6_3/mmc", "property": "orbital make-up of the electronic states", "method": {"name": "r²SCAN, with Löwdin's projections of the states", "program": "our DFT code", "known_error": "In our tests on 61 crystals, our DFT code and VASP agreed within 0.05 eV on a centre and 1 point on a share nine times in ten, but another choice of orbitals often changes a share by 10 to 60% of itself, and typically moves a centre by 0.1 eV, or by 0.3 for an early metal's d and 0.7 for a metal's p."}, "notes": ["Our DFT code projects the states on free atoms' orbitals, made orthogonal by Löwdin's method, and our own script averages over energy, so counts and shares are approximate.", "A shell's centre is the mean energy of the middle 80% of its filled states, over all its element's atoms, and its marks are the means around their 10% and 90% points. Its count includes its share of the bonds, so a formally empty shell has one too.", "Energies are from the Fermi level, and states are counted down to −12 eV, or −17 for Mo 4d. A shell may have gaps between its marks, so its centre is a mean and needn't be a level. Weight in a distant band can pull a mark far out, and the centre too.", "Densities of states are of both spins, and are converged to about 5%, except beside narrow peaks and in dips. Those at the Fermi level are averaged over about 0.1 eV, so beside a steep edge they take in its tail.", "The rest of the states lies in shells that aren't named, such as most elements' outer s, or in no orbital, as between the atoms. Most metals' empty p shells aren't projected on, so their neighbours' counts and shares take in part of that weight.", "These states are calculated without spin–orbit coupling, which would split Os 5d."], "structure": {"cell": {"a": 5.511, "c": 4.37}, "sites": [["Mo", "2c", "1/3", "2/3", 0.25], ["Os", "6h", 0.8337, 0.6674, 0.25]], "relaxed_in": "r²SCAN", "starting_structure": "a calculated one, made by putting other elements into a structure from the Materials Project or the Crystallography Open Database and relaxing it with the learned potential PET-OMat"}, "values": {"filled_shells": {"Mo 4d": {"electrons_per_atom": 5.2, "centre_eV": -3.01, "lower_mark_eV": -6.1, "upper_mark_eV": -0.6}, "Os 5d": {"electrons_per_atom": 6.8, "centre_eV": -3.33, "lower_mark_eV": -6.0, "upper_mark_eV": -0.9}}, "states_at_the_fermi_level_per_eV_per_atom": 0.77, "mean_states_per_eV_per_atom_in_ranges_from_the_fermi_level": {"−1.5 to 0 eV": 1.02, "−0.3 to 0 eV": 0.79, "0 to 0.3 eV": 0.7, "0 to 1.5 eV": 0.53}, "shares_at_the_fermi_level_percent": {"Os 5d": 74, "Mo 4d": 16, "the rest": 10}, "states_at_the_fermi_level_per_eV_per_atom_of_its_element": {"Mo 4d": 0.48, "Os 5d": 0.76}}, "ground_state": {"method": "r²SCAN", "program": "our DFT code", "energy_above_hull_meV_per_atom": 0, "magnetic_order": "none"}, "notes_on_the_results": {"notes": ["Within 1.5 eV of the Fermi level the density of states, per eV and atom and averaged over about 0.1 eV, is highest (1.44) at −1.30 eV. Within 1.5 eV of the Fermi level it is lowest (0.42) at +1.05 eV."]}, "run_times": {"this_property": ["Our DFT code, r²SCAN single point with density of states (8 atoms, 8×8×8 k-mesh, 2,940-point k-mesh for the density of states): 62 s on 4 vCPUs (Intel Xeon)."]}}